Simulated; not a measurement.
{"formula": "Be2TeSe", "space_group": "I-42d", "property": "point defect", "of": {"defect": "F on Se's site"}, "method": {"name": "HSE06 supercell at one k-point, with the atoms held where r²SCAN left them after a search in PBEsol, and corrected for its size", "program": "VASP 6.6.1, with our DFT code for the band gap and the permittivities, and pydefect 0.10.1 for the correction"}, "notes": ["Charges from +1 to −1 were calculated, in a supercell of 48 atoms whose images lie 10.1 Å apart. There, at one mean-value k-point, away from Γ, VASP relaxed ten defect structures with PBEsol, and then, with r²SCAN, the best at each charge that the defect held. A relaxation stops, often at its first step in the second functional, once it is predicted to gain under 4 meV more in the first or 8 meV in the second, and that gain is counted. One that runs out of steps may have up to 50 meV left. The size correction (after Kumagai and Oba) uses a static permittivity of 8.0.", "Only the nearest neighbours are listed, so longer bonds may be left out.", "The remaining notes are on the crystal's structure and ground state.", "The gap in r²SCAN is typically 20 to 30% too narrow, by our tests.", "With spin–orbit coupling a gap in r²SCAN is usually too narrow, so it needn't be nearer the real one than the gap without."], "caution": "Some of these results are doubtful; see the notes after them.", "structure": {"cell": {"a": 5.412, "c": 10.811}, "sites": [["Be", "8d", 0.2779, 0.25, 0.125], ["Te", "4a", 0, 0, 0], ["Se", "4b", 0, 0, 0.5]], "relaxed_in": "r²SCAN", "starting_structure": "a calculated one from the Alexandria database"}, "values": {"host_band_gap_eV": 2.95, "stable_charges": [1, -1], "further_charges_may_be_stable": true, "transition_levels": [{"charges": "+1/-1", "above_valence_band_eV": 2.2, "below_conduction_band_eV": 0.76}]}, "ground_state": {"method": "r²SCAN", "program": "our DFT code", "energy_above_hull_meV_per_atom": 28, "magnetic_order": "none"}, "notes_on_the_results": {"notes": ["VASP then ran HSE06 on three of the defect's structures and on the perfect cell, with the atoms held. Those are the states that were stable in r²SCAN or might become so, and the hybrid hasn't tested any other charge. The valence-band top is the perfect cell's highest level, moved by r²SCAN's step from its k-point to the true top, and the gap of 3.0 eV is HSE06's by our DFT code. These values leave out spin–orbit coupling, which narrows the ground state's gap by 0.19 eV.", "As the Fermi level rises through the gap, the defect's charge goes from +1 to −1. (+1/−1) lies 2.20 eV above the valence-band top and 0.76 eV below the conduction-band bottom. It takes more than one electron at once, but there the charge 0 lies 0.04 eV higher, so near that a negative U isn't shown.", "Counting from the valence-band top, the study from r²SCAN's energies, in the same gap, has (+1/0) at 2.14 eV; (0/−1) at 2.17 eV.", "At a charge of +1, it has 2 Be at 1.62 Å, where Se had 4 Be at 2.26 Å (of which 2 Be are now 3.48 to 3.55 Å away), and lies 0.9 Å off the site. At a charge of −1, it has 2 Be at 1.58 Å, where Se had 4 Be at 2.26 Å (of which 2 Be are now 3.07 Å away), and lies 1.3 Å off the site.", "HSE06 often makes so wide a gap too narrow, by a few tenths of an eV or, in the widest, by over 2 eV, so levels may lie further from one edge or both than is given, and one just inside the true gap may be missed."], "on_the_method": {"known_error": "Twenty donors' levels were 0.13 eV from measured ones on average, but the eight deeper than 0.1 eV were 0.3 off and the worst 1.2."}}, "run_times": {"this_property": ["Our DFT code, r²SCAN single point (8 atoms, 75 k-points): 6 s on 4 vCPUs (Intel Xeon Platinum 8375C).", "Our DFT code, HSE06 single point with band energies (8 atoms, 75 k-points, bands at 1 k-point): 41 s on 16 vCPUs (AMD EPYC).", "Our DFT code, r²SCAN single point with band energies (8 atoms, 147 k-points, bands at 4 k-points): 9 s on 4 vCPUs (AMD EPYC).", "Our DFT code, r²SCAN DFPT Γ-point phonons, permittivity and Born charges with their ground state (8 atoms, 5×5×5 k-mesh, further k-points of its own for the field's response): 16 s on 16 vCPUs (AMD EPYC).", "pydefect, finite-size charge corrections, 11 runs: 2 to 4 s each on 4 vCPUs (AMD EPYC), summing to 25 s.", "Its runs, timed or not, include those on the perfect crystal, and the semilocal search for the defect's structures."]}}